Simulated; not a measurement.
{"formula": "BiSnSbO6", "space_group": "P-31c", "property": "point defect", "of": {"defect": "O vacancy"}, "method": {"name": "DD-RSH-CAM supercell at one k-point, with the atoms held where r²SCAN left them after a search in PBEsol, and corrected for its size", "program": "VASP 6.6.1, with our DFT code for the band gap and the permittivities, and pydefect 0.10.1 for the correction", "known_error": "Seven anion vacancies' levels were 0.2 eV from measured ones on average."}, "notes": ["Charges from +2 to −2 were calculated, in a supercell of 72 atoms whose images lie 9.9 Å apart. There, at one mean-value k-point, away from Γ, VASP relaxed eleven defect structures with PBEsol, and then, with r²SCAN, the best at each charge that the defect held. A relaxation stops, often at its first step in the second functional, once it is predicted to gain under 4 meV more in the first or 8 meV in the second, and that gain is counted. One that runs out of steps may have up to 50 meV left. The size correction (after Kumagai and Oba) uses a static permittivity of 23 to 24 by axis.", "In our tests on nine oxides of Zn, Cd or main-group metals, DD-RSH-CAM's gap was always wider than the measured one, by 0.7 eV on average. So this gap may be too wide, and levels may lie nearer one edge or both than is given.", "The remaining notes are on the crystal's structure and ground state.", "With spin–orbit coupling a gap in r²SCAN is usually too narrow, so it needn't be nearer the real one than the gap without."], "caution": "Some of these results are doubtful; see the notes after them.", "structure": {"cell": {"a": 5.359, "c": 9.925}, "sites": [["Bi", "2b", 0, 0, 0], ["Sn", "2c", "1/3", "2/3", 0.25], ["Sb", "2d", "2/3", "1/3", 0.25], ["O", "12i", 0.0104, 0.3699, 0.6395]], "relaxed_in": "r²SCAN", "starting_structure": "a calculated one from the Alexandria database"}, "values": {"host_band_gap_eV": 4.21, "stable_charges": [2, 0, -2], "further_charges_may_be_stable": true, "transition_levels": [{"charges": "+2/0", "above_valence_band_eV": 2.39, "below_conduction_band_eV": 1.82}, {"charges": "0/-2", "above_valence_band_eV": 3.69, "below_conduction_band_eV": 0.52}]}, "ground_state": {"method": "r²SCAN", "program": "our DFT code", "energy_above_hull_meV_per_atom": 29, "magnetic_order": "none"}, "notes_on_the_results": {"notes": ["VASP then ran DD-RSH-CAM on five of the defect's structures and on the perfect cell, with the atoms held. Those are the states that were stable in r²SCAN or might become so, and the hybrid hasn't tested any other charge. The valence-band top is the perfect cell's highest level, moved by r²SCAN's step from its k-point to the true top, and the gap of 4.2 eV is DD-RSH-CAM's by our DFT code. These values leave out spin–orbit coupling, which narrows the ground state's gap by 0.38 eV. DD-RSH-CAM's share of exact exchange falls from 100% at short range to 21% at long range, which is the inverse of the crystal's electronic permittivity, and is half way between at 0.4 Å.", "As the Fermi level rises through the gap, the defect's charge goes from +2 to 0, then −2. (+2/0) lies 2.39 eV above the valence-band top and 1.82 eV below the conduction-band bottom. It takes more than one electron at once (negative U), and there the charge +1 lies 0.25 eV higher. (0/−2) lies 3.69 eV above the valence-band top and 0.52 eV below the conduction-band bottom. It takes more than one electron at once, but there the charge −1 lies 0.04 eV higher, so near that a negative U isn't shown.", "Counting from the valence-band top, the study from r²SCAN's energies, in HSE06's gap of 3.4 eV, has (+2/0) at 1.55 eV; (0/−2) at 3.03 eV. That puts (+2/0) 1.89 eV and (0/−2) 0.42 eV below HSE06's conduction-band bottom.", "At a charge of +2, its nearest Sb (at first 1.99 Å away) moves about 0.25 Å outwards, its nearest Sn (at first 2.07 Å away) moves about 0.25 Å outwards, and its nearest Bi (at first 2.40 Å away) moves about 0.15 Å outwards. At a charge of 0, its nearest Sb (at first 1.99 Å away) moves about 0.2 Å inwards, its nearest Sn (at first 2.07 Å away) moves about 0.1 Å outwards, and its nearest Bi (at first 2.40 Å away) moves about 0.1 Å outwards. At a charge of −2, its nearest Sb (at first 1.99 Å away) moves about 0.1 Å inwards, its nearest Sn (at first 2.07 Å away) moves about 0.3 Å inwards, and its nearest Bi (at first 2.40 Å away) moves about 0.05 Å outwards.", "At a charge of −2, DD-RSH-CAM leaves a force of 1.1 eV/Å, net of any in the perfect cell, on an atom, so that state might gain up to some tenths of an eV by relaxing.", "The remaining notes are on the crystal's structure and ground state.", "Without spin–orbit coupling, a wide gap in r²SCAN of an oxide of Bi is typically within about 10% of the measured edge of absorption."]}, "run_times": {"this_property": ["Our DFT code, r²SCAN DFPT permittivity and Born charges with their ground state (18 atoms, 48 k-points, further k-points of its own for the field's response): 30 s on 16 vCPUs (AMD EPYC).", "Our DFT code, RPA@r²SCAN dielectric matrix at one q-point with its ground state (18 atoms, 4 k-points, 1,030 empty bands, 150 eV screening cutoff): 18 s on 16 vCPUs (AMD EPYC).", "Our DFT code, DD-RSH-CAM single point (18 atoms, 48 k-points): 35 s on 16 vCPUs (AMD EPYC).", "Our DFT code, r²SCAN single point (18 atoms, 48 k-points): 13 s on 4 vCPUs (AMD EPYC).", "Our DFT code, HSE06 single point (18 atoms, 48 k-points): 42 s on 16 vCPUs (AMD EPYC).", "Our DFT code, r²SCAN single point with band energies (18 atoms, 75 k-points, bands at 4 k-points): 10 s on 4 vCPUs (AMD EPYC).", "Our DFT code, r²SCAN DFPT Γ-point phonons, permittivity and Born charges with their ground state (18 atoms, 48 k-points, further k-points of its own for the field's response): 47 s on 16 vCPUs (AMD EPYC).", "pydefect, finite-size charge corrections, 17 runs: 2 to 3 s each on 4 vCPUs, summing to 43 s.", "Its runs, timed or not, include those on the perfect crystal, and the semilocal search for the defect's structures."]}}